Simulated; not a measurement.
{"formula": "Fe2Pt9Zn", "space_group": "P4/mmm", "property": "altermagnetism and spin splitting", "method": {"name": "r²SCAN", "program": "dft", "known_error": "Its classing of a given order agreed with a second analysis for all 137 antiferromagnets in our tests, so it is as sure as the calculated order and structure."}, "notes": ["In the calculated order, spins are opposed in half of the Fe–Fe pairs at 3.88 Å and in all at 3.95 Å. The real crystal's pattern can be another.", "The values leave out spin–orbit coupling.", "The remaining notes are on the crystal's structure and ground state.", "r²SCAN can give a metal moments that are too large, or that the real one lacks, and can choose the wrong order."], "values": {"is_altermagnet": false, "largest_spin_moment_within_a_sphere_μB": 3.59}, "structure": {"cell": {"a": 3.883, "c": 11.678}, "sites": [["Fe", "2g", 0, 0, 0.3311], ["Pt", "1c", 0.5, 0.5, 0], ["Pt", "2e", 0, 0.5, 0.5], ["Pt", "2h", 0.5, 0.5, 0.3343], ["Pt", "4i", 0, 0.5, 0.1685], ["Zn", "1a", 0, 0, 0]], "relaxed_in": "r²SCAN", "starting_structure": "a calculated one from the Alexandria database"}, "ground_state": {"method": "r²SCAN", "program": "dft", "energy_above_hull_meV_per_atom": 0, "magnetic_order": "antiferromagnetic"}, "notes_on_the_results": {"notes": ["It isn't an altermagnet, since a translation takes one spin's atoms to the other's, which makes the two spins' bands the same at every k-point. None of the orders that were searched is one."]}}